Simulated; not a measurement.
{"formula": "Ba2Mn(OH)6", "space_group": "P2_1/c", "property": "electric field gradients and quadrupole couplings", "method": {"name": "r²SCAN+U (U = 1.7 eV on Mn)", "program": "dft", "known_error": "In our tests on 74 crystals, none a known magnet or with a U, 83 quadrupole couplings lay typically 10% from the measured ones, but small ones can be far off, and in four salts with nearly degenerate d orbitals Fe's Mössbauer splittings were mostly 1.6 to 3 times too large."}, "notes": ["The gradients are for atoms at rest. Vzz is the tensor's principal value of largest size. A coupling is the size of eQVzz/h, for the isotope's tabulated quadrupole moment Q (Stone, IAEA, INDC(NDS)-0833, 2021). A site's number counts its element's sites in the structure's order.", "The gradients are those of the magnetic state, whose order, uneven filling of the orbitals or slight distortion can give a site a gradient or an asymmetry that the structure's symmetry forbids. Where it makes a site's atoms differ, the largest is given. An NQR line leaves out the hyperfine field of that order, which would split it.", "Our tests had no ²H. Where water or a CH₃, NH₃ or NH₄ group turns, a measured coupling is an average, and can be far smaller.", "The remaining notes are on the crystal's structure and ground state.", "In our tests on oxides of divalent Mn or Ni, the gap in r²SCAN with a U was mostly too narrow, by up to 1.8 eV.", "r²SCAN+U can choose the wrong magnetic order, or give one to a crystal that really has none."], "structure": {"cell": {"a": 6.031, "b": 6.395, "c": 10.409, "beta": 124.83}, "sites": [["Ba", "4e", 0.27, 0.0619, 0.7467], ["Mn", "2a", 0, 0, 0], ["O", "4e", 0.1671, 0.0198, 0.2493], ["O", "4e", 0.2226, 0.7205, 0.0379], ["O", "4e", 0.3598, 0.2138, 0.0458], ["H", "4e", 0.3175, 0.5733, 0.8154], ["H", "4e", 0.3157, 0.7109, -0.0127], ["H", "4e", 0.284, 0.174, 0.4697]], "relaxed_in": "r²SCAN+U (U = 1.7 eV on Mn)", "starting_structure": "a measured one from the Crystallography Open Database"}, "values": {"sites": {"Ba": {"Vzz_1e21_V_per_m2": 4.9, "asymmetry": 0.71, "isotope": "137Ba", "quadrupole_coupling_size_MHz": 28.0, "highest_NQR_line_MHz": 15.1}, "Mn": {"Vzz_1e21_V_per_m2": 5.6, "asymmetry": 0.4, "Vzz_axis": "towards a neighbouring O", "isotope": "55Mn", "quadrupole_coupling_size_MHz": 44.7, "highest_NQR_line_MHz": 13.0}, "O1": {"Vzz_1e21_V_per_m2": 12.3, "asymmetry": 0.22, "isotope": "17O", "quadrupole_coupling_size_MHz": 7.64, "highest_NQR_line_MHz": 2.27}, "O2": {"Vzz_1e21_V_per_m2": 12.7, "asymmetry": 0.13, "isotope": "17O", "quadrupole_coupling_size_MHz": 7.86, "highest_NQR_line_MHz": 2.35}, "O3": {"Vzz_1e21_V_per_m2": 12.3, "asymmetry": 0.23, "isotope": "17O", "quadrupole_coupling_size_MHz": 7.58, "highest_NQR_line_MHz": 2.25}, "H1": {"Vzz_1e21_V_per_m2": 4.15, "asymmetry": 0.03, "isotope": "2H", "quadrupole_coupling_size_MHz": 0.287, "highest_NQR_line_MHz": 0.217}, "H2": {"Vzz_1e21_V_per_m2": 4.32, "asymmetry": 0.01, "isotope": "2H", "quadrupole_coupling_size_MHz": 0.299, "highest_NQR_line_MHz": 0.225}, "H3": {"Vzz_1e21_V_per_m2": 4.21, "asymmetry": 0.0, "isotope": "2H", "quadrupole_coupling_size_MHz": 0.291, "highest_NQR_line_MHz": 0.218}}}, "ground_state": {"method": "r²SCAN+U", "program": "dft", "energy_above_hull_meV_per_atom": 0, "magnetic_order": "antiferromagnetic"}, "notes_on_the_results": {"notes": ["By Löwdin's projections, Mn's d orbitals hold 5.21 electrons, and dxy + dx²−y² − (dxz + dyz)/2 − dz² is +0.03, with z along the axis of Vzz. These counts move charge from anions to cations, so they compare only between sites with like neighbours, and to about 0.03 electron. A positive imbalance makes Vzz more positive, but uneven p orbitals, which aren't counted, often outweigh it."]}, "run_times": {"this_property": ["r²SCAN+U single point with electric field gradients (30 atoms, 120 k-points, spin-polarised): 40 s on 16 vCPUs (AMD EPYC).", "r²SCAN+U single point (30 atoms, 120 k-points, spin-polarised): 55 s on 16 vCPUs (AMD EPYC).", "Together these used 25 vCPU-minutes."]}}